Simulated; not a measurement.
{"property": "adsorption energy", "adsorbate": "O3", "adsorbate_name": "ozone", "adsorbate_formula": "O3", "surface": "bare β-Ga₂O₃(010)", "series": ["Adsorption of oxidants on bare β-Ga₂O₃(010), changing the oxidant", "Adsorption of O3 on bare oxides, changing the oxide", "Adsorption of O3 on β-Ga₂O₃(010), changing how the surface is ended"], "definition": "The energy of the slab with one adsorbate, less those of the relaxed clean slab and the free adsorbate, so that a negative one means binding. It has no zero-point, thermal or spin–orbit term.", "method": "Plane-wave PAW DFT, with a dipole correction and Gaussian smearing of 0.01 eV, extrapolated to none. r²SCAN+rVV10 relaxed the slabs at a cutoff of 570 eV with the Γ point. rev-vdW-DF2, RPBE-D3 and HSE06-D3 are self-consistent single points on those structures, at 510 eV. D3 is the dftd3 library's, with zero damping for RPBE and Becke–Johnson damping for HSE06. The free adsorbate is in a box, at Γ. The DFT code's cutoffs are the middle of a smooth edge, and its single points have its search for lower electronic states. Its runs with the adsorbate are spin-polarised, with a free moment. This state may have a partly filled band, so it and the clean slab also had single points with a Γ-centred 3×3 mesh. Those raise its energy in r²SCAN+rVV10 by 0.08 eV (4% of the first value), and give the values here. The structures were relaxed on the first mesh, from which the levels, moments and other properties come too. The lowest few structures were ranked again on the denser mesh, which gives the other relaxed structures' energies.", "slab": "The slab was cut from the bulk crystal, with 6 planes, of which the lowest 2 are held. Its back is bare and relaxed. Its cell has 48 Ga and 72 O, and one adsorbate on one side, which is 0.73 per nm².", "search": "The learned potential PET-MAD with D3 proposed poses from 80 starts and 24 further moves. DFT took a few steps in 10 trials, and went on to relax 3. The search was for the whole molecule, and didn't look for its reactions, whose products may lie much lower. Starts were put in contact, so a barrier may lie between the gas and a structure here.", "known_errors": "Against 25 measured energies of small molecules on bare MgO, TiO₂ and ZnO, r²SCAN+rVV10 passed our check. It missed them by 0.12 eV on average (20% of their mean), always binding too strongly, and changes between like cases by 0.08 eV (23%). The other methods' errors in the energies were 9% in rev-vdW-DF2, 17% in RPBE-D3, 24% in HSE06-D3 and 19% in ωB97M-V. In 76 adsorptions of molecules on silicon and, less often, its oxide and nitride, mostly weak ones, the mean differences from our values corrected to CCSD(T) were 8% (0.05 eV) for r²SCAN+rVV10, 10% for rev-vdW-DF2, 12% for ωB97M-V, 15% for RPBE-D3 and 17% for HSE06-D3. In 70 random cases, two searches that were at least as thorough as this one differed by over 0.05 eV in five (by up to 1.2 eV, or about 50%), and in a sixth only one of them found a minimum with the molecule whole. So a lower structure is missed in a few per cent or more. In 25 cases, 1.3 to 2 times the area moved the energy by 0.02 eV on average (1%), and 0.19 at most. In 27 cases on nine crystalline faces, a slab half as thick again moved it by 0.01 eV on average (1%) and 0.08 at most, but on rutile TiO₂(110) the thickness moved it by up to 0.3 eV (12%).", "notes": ["The energies here count from a higher, metastable form."], "doubts": ["Some of these results are doubtful; see the notes after them."], "adsorption_energy_eV": {"r²SCAN+rVV10": -2.06, "rev-vdW-DF2": -1.69, "RPBE-D3": -1.43, "HSE06-D3": null}, "why_null": {"HSE06-D3": "It was run only on the first mesh, which is too coarse for this state."}, "agreement": "The 3 functionals agree on the sign. They span 0.63 eV, or 31% of r²SCAN+rVV10's value.", "energy_from_the_free_adsorbate_on_the_first_mesh_which_is_too_coarse_eV": {"r²SCAN+rVV10": -2.13, "rev-vdW-DF2": -1.77, "RPBE-D3": -1.5, "HSE06-D3": -1.43}, "log10_of_the_desorption_rate_per_s": {"about": "Only an estimate, which takes the binding energy for the barrier. Its prefactor of 1e16 per second is assumed, and could be off by two or three powers of ten. Each 0.1 eV of error in the energy is about another, and r²SCAN+rVV10 mostly binds too strongly, so the true rate is probably higher, and may lie outside the range. A reaction may come first.", "150 °C": {"r²SCAN+rVV10": -9, "range_over_the_functionals": [-9, -1]}, "300 °C": {"r²SCAN+rVV10": -2, "range_over_the_functionals": [-2, 3]}}, "in_r²SCAN+rVV10": {"geometry": {"about": "A bond here is a distance within 0.4 Å of the sum of two covalent radii, or 0.3 Å with H.", "binding": "2 of its O are each bonded to 1 Ga of the surface.", "bonds_to_the_surface": {"adsorbate O (which had bonds to 1 O) to surface Ga (which had bonds to 3 O)": {"ang": [1.95, 1.95], "bond_index_ICOBI": [0.49, 0.48]}}, "height_of_its_lowest_O_over_the_outermost_O_ang": 1.5, "its_most_changed_bonds_free_and_adsorbed_ang": {"O–O": [[1.257, 1.344], [1.257, 1.343]]}, "largest_move_in_the_slab_but_for_H_ang": {"Ga": 0.41}, "shortest_distance_to_its_periodic_images_ang": 9.31}, "parts_of_the_energy_on_the_first_mesh_eV": {"straining_the_slab": 1.21, "straining_the_adsorbate": 0.34, "joining_the_two_in_those_shapes": -3.68}, "rVV10's_term_within_the_whole_eV": -0.19, "bader_charges_e": {"net_on_the_adsorbate's_atoms": -0.71, "at_its_closest_bonds_before_and_after": {"adsorbate O (which had bonds to 1 O)": [-0.12, -0.43], "surface Ga (which had bonds to 3 O)": [1.85, 1.94]}}, "dipole_of_the_free_adsorbate_debye": 0.65, "shift_of_the_vacuum_level_on_adsorption_eV": 0.23, "moments_muB": {"free_adsorbate": 0.0, "clean_slab": 0.0, "slab_with_the_adsorbate": 0.0, "of_which_on_the_adsorbate_by_hirshfeld": 0.92, "largest_on_an_atom_of_the_slab": {"O": -0.2}}, "vibrations": {"about": "Harmonic and unscaled. The slab is fixed but for atoms bonded to the adsorbate (unless 6.5 or more times as heavy as their partner), so some modes are partly the slab's. The zero-point change is with all of it fixed. The adsorbed list has only modes with over 12% of their kinetic energy on the adsorbate. Modes against the surface are rough, and those under 100 cm⁻¹ aren't listed.", "free_per_cm": [1244, 1152, 749], "adsorbed_per_cm": [1073, 857, 632, 440, 415, 193, 186, 151, 145, 107], "change_of_zero_point_energy_on_adsorption_eV": 0.04}, "other_relaxed_structures": [{"binding": "It is split into O2 (with no bond to the surface) and O (bonded to the surface's Ga). Within the adsorbate 1 O–O bond opened.", "moment_muB": 2.0, "energy_from_the_same_zero_eV": -2.0}], "structure": {"about": "In Å, from the slab's nearest atom, with z along the outward normal.", "cell_ang": [[11.595, 0.0, 0.0], [-2.913, 11.854, 0.0], [0.0, 0.0, 25.0]], "adsorbate": ["O -2.52 -1.20 1.55", "O -1.38 -1.18 2.26", "O -0.24 -1.15 1.55"], "nearest_atoms_of_the_slab": ["Ga 0.00 0.00 0.00", "Ga -2.76 -2.35 0.00", "O -1.46 1.11 -0.01", "O -1.29 -3.46 -0.01", "O -2.72 -1.20 -1.47", "O -0.03 -1.15 -1.47", "O 1.39 -3.22 0.04", "O -4.15 0.87 0.04", "O 1.57 0.79 0.07", "O -4.33 -3.14 0.07", "Ga -2.95 0.71 -1.37", "Ga 0.19 -3.06 -1.37"]}}, "orbital_levels_from_the_vacuum_eV": {"about": "A thin slab's edges differ from a thick crystal's, and may be those of either face. An empty level within 1.2 eV of the vacuum is left out.", "r²SCAN+rVV10": {"clean_slab_over_the_whole_zone": {"highest_filled": -6.41, "lowest_empty": -4.49}, "free_adsorbate": {"highest_filled": -8.2, "lowest_empty": -6.0}, "with_the_adsorbate_on_the_mesh": {"highest_filled": -6.75, "lowest_empty": -6.74, "shares_of_those_on_the_adsorbate": [0.0, 0.0]}}, "HSE06": {"clean_slab_over_the_whole_zone": {"highest_filled": -7.19, "lowest_empty": -4.08}, "free_adsorbate": {"highest_filled": -9.38, "lowest_empty": -5.45}, "with_the_adsorbate_on_the_mesh": {"highest_filled": -6.85, "lowest_empty": -6.75, "shares_of_those_on_the_adsorbate": [0.0, 0.0]}}}, "notes_on_the_results": {"doubts": ["In rev-vdW-DF2, the slab with the adsorbate ended with another spin than that in which it was relaxed.", "In r²SCAN+rVV10, the DFT code gave the warnings cancelled_moments and unconfirmed_state for the slab with the adsorbate.", "In rev-vdW-DF2, the DFT code gave the warning unconfirmed_state for the slab with the adsorbate.", "In RPBE, the DFT code gave the warning unconfirmed_state for the slab with the adsorbate.", "In HSE06, the DFT code gave the warnings gap_may_close and unconfirmed_state for the slab with the adsorbate.", "With the adsorbate the slab has little or no gap in r²SCAN+rVV10, so the energy may depend more than usual on the cell, the mesh and the functional."]}, "runs_below": "They are those on the slab with its adsorbate, and any that ran out of memory. The references' had like inputs, and are left out with their warnings. The first steps were stopped after six on purpose, which the DFT code can call a failure.", "run_times": ["search for poses with the learned potential PET-MAD-S 1.6.0 and D3 (123 atoms): 1,412 s on 16 vCPUs (AMD EPYC).", "r²SCAN+rVV10 first steps from several poses in the DFT code, 3 runs (123 atoms): 181 to 405 s each on 8 vCPUs (AMD EPYC).", "r²SCAN+rVV10 relaxation, 4 runs (123 atoms): 106 to 553 s each on 8 vCPUs (AMD EPYC).", "r²SCAN+rVV10 forces at displaced structures, for vibrations, in the DFT code, 2 runs (123 atoms): 922 to 2,263 s each on 8 vCPUs (AMD EPYC).", "r²SCAN+rVV10 single point, 4 runs (123 atoms): 407 to 995 s each on 8 vCPUs (AMD EPYC).", "rev-vdW-DF2 and RPBE single points (123 atoms): 1,076 s on 8 vCPUs (AMD EPYC).", "HSE06 single point (123 atoms): 48 s on one H200.", "r²SCAN+rVV10 single point, 2 runs (123 atoms): 629 to 966 s each on 32 vCPUs (AMD EPYC).", "rev-vdW-DF2 single point (123 atoms): 561 s on 32 vCPUs (AMD EPYC).", "RPBE single point (123 atoms): 362 s on 32 vCPUs (AMD EPYC)."]}